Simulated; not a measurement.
{"formula": "BaAu2Si", "space_group": "Pm", "property": "optical response and colour of a metal", "method": {"name": "r²SCAN", "program": "dft", "known_error": "In our tests on 21 metals, its reflectance near 633 nm missed the measured one by 4 percentage points in the median, but by 19 to 28 in copper, TiN and AuAl₂, and in an earlier test by 38 in VN."}, "notes": ["The spectrum is that of independent particles, without local fields or spin–orbit coupling. The free electrons' damping isn't calculated, but taken as 0.1 eV. The transitions between bands are smeared by 0.1 eV, and their lifetimes, which would smooth peaks and dips, are left out.", "A reflectance is a flat surface's at normal incidence, and the colour is that of its mirror reflection in daylight. They and ε are means over polarisations. The film is free-standing and has that mean ε, and the sunlight is AM1.5G. The sphere is far smaller than the wavelength, and a value for a range is a mean over photon energy.", "r²SCAN puts the filled d bands of Au too high, so any transitions from them begin too low, in a true metal by some tenths of an eV.", "The lowest plasmon is taken as the first energy at which ε₁ rises through zero with an ε₂ under 2, or under 5 if that zero is sharp. The strongest peak of energy loss can lie far higher. Over 8 eV ε₁ often grazes zero, so the plasmon can be many eV wide, and another zero could have counted. Its energy hasn't been tested against measurement."], "structure": {"cell": {"a": 4.747, "b": 4.613, "c": 5.092, "beta": 94.24}, "sites": [["Ba", "1a", 0, 0, 0], ["Au", "1a", 0.4838, 0, 0.5206], ["Au", "1b", 0.8225, 0.5, 0.4462], ["Si", "1b", 0.3211, 0.5, 0.5527]], "relaxed_in": "r²SCAN", "starting_structure": "a calculated one from the Alexandria database"}, "values": {"unscreened_plasma_energy_of_free_electrons_eV": 2.95, "least_unscreened_plasma_energy_over_polarisations_eV": 1.03, "polarisation_of_plasmon_and_onset": "in the direction in which the crystal conducts best", "lowest_plasmon_eV": 9.22, "interband_onset_eV": null, "reflectance_percent": {"450 nm": 43, "550 nm": 46, "633 nm": 46, "650 nm": 46}, "permittivity_at_633_nm": {"ε1": 1.6, "ε2": 15}, "interband_ε2": {"0.5 eV": 23, "0.75 eV": 16, "1 eV": 18, "1.25 eV": 19, "1.5 eV": 16, "2 eV": 15, "3 eV": 9.2, "5 eV": 4.8}, "colour_CIELAB": {"L*": 73, "a*": 2, "b*": 3, "C*": 3}, "sunlight_absorbed_by_an_opaque_piece_percent": 54, "daylight_through_a_10_nm_film_percent": 36, "width_of_hyperbolic_range_eV": 0.0, "absorption_of_a_small_sphere_in_water_um2_per_um3": {"400 to 700 nm": 17, "700 to 1350 nm": 4.9}, "mean_interband_ε2_from_800_to_2500_nm": 18}, "ground_state": {"method": "r²SCAN", "program": "dft", "energy_above_hull_meV_per_atom": 73, "magnetic_order": "none"}, "notes_on_the_results": {"notes": ["The free electrons' plasma energy is 2.95 eV (4.0 along b, 3.1 at 6° from a and 1.0 nearly perpendicular to the ab plane). The plasmon is given for light polarised in the direction in which the crystal conducts best. With the transitions between bands, the lowest plasmon lies at 9.22 eV, where that polarisation's ε₁ rises through zero and ε₂, with the free electrons' part, is 1.7.", "For light polarised in the direction in which the crystal conducts best, the ε₂ of the transitions between bands is already over 1 at 0.3 eV, the lowest energy that is looked at, so no onset is given. A clear window, in which it stays under 1 just above the plasmon, is looked for only where the plasmon lies under 5 eV.", "At 633 nm, by axis, ε is −4.9 + 14i along b, 2.1 + 26i at 8° from a and 7.6 + 5.1i nearly perpendicular to the ab plane. Depending on the polarisation, the reflectance runs from 27 to 56%, a contrast of 30 points by the unrounded values.", "The absorption of a small sphere of it in water has no strong, clear peak between 0.5 and 5 eV, but rises to 74 μm² per μm³ by 5 eV. The sphere's plasmon needs ε₁ near −3.5 and a small ε₂.", "From 0.3 eV, the lowest energy that is looked at, to 5.95 eV, ε₁ is negative for one polarisation and positive for another, and that is the widest of several such stretches. But to count as hyperbolic it has to be larger in size than ε₂ in both, and no such range is 0.05 eV wide. Within that stretch it comes nearest at 0.61 eV, where ε is −26 + 37i along b and 5.5 + 8.0i at 28° from c."]}, "run_times": {"this_property": ["r²SCAN single point with independent-particle optics (4 atoms, 540 k-points, 270-point k-mesh for the optics, 63 bands, k·p interpolation between the k-points): 49 s on 4 vCPUs (AMD EPYC)."]}}